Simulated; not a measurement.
{"formula": "K2Sc2PuS6", "space_group": "C2/m", "property": "relaxed structure and formation energy", "method": {"name": "r²SCAN+rVV10", "program": "dft", "known_error": "On compounds of Pa to Cm in our tests, with or without rVV10, it missed over 50 measured formation enthalpies by 0.07 to 0.08 eV per atom and 147 volumes by 2.2% on average."}, "notes": ["A learned potential took the relaxation's first steps, and DFT finished it. No distortion of lower symmetry was looked for, except any that an order of spins or orbitals brings, so the crystal may be unstable against one.", "The values with spin–orbit coupling rest on a further run, with no atom moved and the spins started along c. All the others leave it out. With Pa to Cm we haven't tested the coupling's effect on the formation energy against measurement, and it can differ much between functionals and between programs.", "The hull is built from a list of measured and predicted phases of these elements, in the same method. Most of those were relaxed by a learned potential and then loosely by DFT, which in a few left the potential's cell as it was.", "In our tests the cohesive energies of 22 transition metals missed by 0.4 eV per atom on average, and a compound carries its elements' errors in proportion.", "In our tests the cohesive energies of Th to Cm missed by up to 1 eV per atom.", "The density takes Pu's mass number as 244.", "A label such as S1 counts that element's sites, in the structure's order.", "The formation energy is relative to bcc K, hcp Sc (ferromagnetic in r²SCAN+rVV10, unlike the real metal; the moments lower that metal by about 40 meV per Sc atom), distorted δ-Pu (not its usual form, antiferromagnetic in r²SCAN+rVV10, unlike the real metal) and orthorhombic S₈.", "Our list of phases has no other structure of this formula, so none was compared.", "A partly filled 5f shell has several states in r²SCAN, and a calculation can end in one that is up to 0.1 eV per atom above the lowest, with another gap and another ranking of the magnetic orders.", "The moments on plutonium are the spins alone, without the orbital moment, which opposes the spin and is usually as large or larger. The real moments on plutonium, and their order, may be quite different, or they may vanish.", "Plutonium has no stable isotope, so this crystal is radioactive.", "r²SCAN+rVV10 can choose the wrong magnetic order, or give one to a crystal that really has none."], "caution": "Some of these results are doubtful; see the notes after them.", "values": {"formation_energy_eV_per_atom": -1.978, "energy_above_hull_meV_per_atom": 20, "cohesive_energy_eV_per_atom": 4.93, "band_gap_eV": 0.67, "gap_is_direct": false, "least_direct_gap_eV": 0.88, "density_g_per_cm3": 3.57, "volume_Å3_per_atom": 25.58, "magnetic_order": "ferromagnetic", "kind_of_order_is_decided_in_this_method": false, "net_moment_μB_per_formula_unit": 4.0, "formation_energy_with_spin_orbit_eV_per_atom": -1.988, "band_gap_with_spin_orbit_eV": 0.59, "dimensions_of_bonding": 3, "is_polar": false, "nearest_neighbours_Å": {"Sc–S": 2.59, "Pu–S": 2.67, "K–S": 3.14}, "neighbours": {"K": "6 S (2 at 3.14 and 4 at 3.18 Å)", "Sc": "6 S (2 at 2.59 and 4 at 2.61 Å) [ScS₆ octahedron, angles 85 to 94°]", "Pu": "6 S (2 at 2.67 and 4 at 2.68 Å) [PuS₆ octahedron, angles 85 to 95°]", "S1": "2 Sc at 2.61 Å, 1 Pu at 2.67 Å and 2 K at 3.18 Å", "S2": "2 Sc at 2.59 and 2.61 Å, 1 Pu at 2.68 Å and 2 K at 3.14 and 3.18 Å"}, "shortest_distances_of_other_pairs_Å": {"Sc–Sc": 3.82, "Sc–Pu": 3.82, "K–K": 3.83}, "lowest_mixture_of_other_formulas": [{"formula": "KScS2", "space_group": "R-3m", "share_of_atoms": 0.643, "formation_energy_eV_per_atom": -2.056}, {"formula": "Pu3S5", "space_group": "Pnma", "share_of_atoms": 0.168, "formation_energy_eV_per_atom": -2.043, "structure_is_by_analogy": true}, {"formula": "KPu2S6", "space_group": "Immm", "share_of_atoms": 0.126, "formation_energy_eV_per_atom": -1.563, "structure_is_by_analogy": true}, {"formula": "KSc3S5", "space_group": "Pnma", "share_of_atoms": 0.063, "formation_energy_eV_per_atom": -2.159, "structure_is_by_analogy": true}], "energy_above_that_mixture_meV_per_atom": 20}, "structure": {"cell": {"a": 6.597, "b": 11.556, "c": 7.71, "beta": 106.75}, "sites": [["K", "4g", 0, 0.1657, 0], ["Sc", "4h", 0, 0.3331, 0.5], ["Pu", "2c", 0, 0, 0.5], ["S", "4i", 0.2778, 0, 0.3068], ["S", "8j", 0.2336, 0.1718, 0.6923]], "relaxed_in": "r²SCAN+rVV10", "before_relaxation": {"source": "a calculated one from the Alexandria database", "space_group": "C2/m", "cell": {"a": 6.642, "b": 11.567, "c": 7.84, "beta": 106.54}, "sites": [["K", "4g", 0, 0.1664, 0], ["Sc", "4h", 0, 0.3331, 0.5], ["Pu", "2c", 0, 0, 0.5], ["S", "4i", 0.2767, 0, 0.3101], ["S", "8j", 0.2327, 0.1708, 0.6896]]}}, "notes_on_the_results": {"notes": ["Through its 6 S, Sc shares edges with 3 Sc and 3 Pu. Through its 6 S, Pu shares edges with 6 Sc. That count leaves out K.", "The magnetic order is undecided, since the lowest states are too close to rank with confidence.", "The gap depends on the order: in r²SCAN+rVV10 and on the same k-points, another state, with opposed spins and no net moment, has a gap that is 0.16 eV wider.", "A distortion to a lower symmetry strains the crystal by up to 0.5% and shifts atoms by up to 0.01 Å, which is averaged out in the structure that is given.", "The band gap is indirect, from Γ to a point near k = (0.27, 0.57, −0.12). Both edges of the gap belong to the majority spin. The least direct gap within one spin lies at Γ. r²SCAN puts the filled 5f levels of plutonium too high and the empty ones too low, so the real gap may be much wider than r²SCAN's. Here k is in the reciprocal axes of the conventional cell."]}, "run_times": {"relaxation_and_ground_state": ["The learned potential PET-OMat, first guess at the structure, which DFT may not use (11 atoms): 8 s on 4 vCPUs (Intel Xeon).", "r²SCAN+rVV10 single point (11 atoms, 40 k-points, spin-polarised): 78 s on 4 vCPUs (Intel Xeon).", "r²SCAN+rVV10 single point, 15 runs (spin-polarised): from 17 s (11 atoms, 80 k-points, light settings) to 4.8 min (22 atoms, 90 k-points) on 16 vCPUs (Intel Xeon), summing to 18 min.", "r²SCAN+rVV10 relaxation, 2 runs (spin-polarised, 6 steps): 1.8 min (11 atoms, 80 k-points) and 7.4 min (22 atoms, 36 k-points) on 16 vCPUs (Intel Xeon).", "r²SCAN+rVV10 single point with band energies, 3 runs (11 atoms, spin-polarised): from 59 s (48 k-points, bands at 16 k-points) to 2.6 min (160 k-points, bands at 252 k-points) on 16 vCPUs (Intel Xeon), summing to 4.9 min.", "r²SCAN+rVV10+SOC single point with band energies (11 atoms, 48 k-points, bands at 16 k-points): 5.2 min on 16 vCPUs (Intel Xeon).", "Together these used 10 vCPU-hours."]}}